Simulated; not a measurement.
{"material": "PtSb on N-terminated diamond(110)", "family": "contacts to diamond", "design": {"semiconductor": "diamond", "face": "(110)", "contact": "PtSb", "termination": "N"}, "name": "PtSb on N-terminated diamond(110)", "semiconductor": "diamond", "semiconductor_face": "(110)", "contact": "PtSb", "contact_structure": "relaxed from COD 1538731", "contact_space_group": "P6_3/mmc", "spin": "none, so any magnetic order is left out", "terminating_element": "N", "segregated_element": null, "method": "Periodic cells of alternating semiconductor and contact, each with two interfaces and its own orientation of the contact, which takes the strain. The learned potential PET-MAD chose each cell's endings and arrangement. Our DFT code then relaxed all but the semiconductor's middle in r²SCAN (PAW, 480 eV). A barrier joins r²SCAN's Fermi level to the bulk's HSE06 band edges through the electrostatic potential in that middle, with spin–orbit coupling in the valence edge. It and the interface energy are means of the cell's two interfaces. The interface energy is against the bulk semiconductor and the strained contact, whose strain energy is the learned potential's, at the chemical potentials given, which are in the middle of any range that is left free, and against the pure element for any added atoms. That with no reservoir has each cell at the potentials that favour it least, of those that the two crystals allow. A relaxation has settled once its forces are under 0.12 eV/Å and the next step promises under 0.03 eV, or once they are under 0.35 eV/Å and two steps have gained under 0.03 eV.", "check_against_measurements": {"summary": "This method failed its comparison with measurements on such contacts. Against published hole barriers of 38 contacts on bare or terminated diamond, it was 0.62 eV off (root mean square), and 0.31 eV too high on average. The difference between two contacts or terminations was 0.66 eV off, which ties with the 0.67 eV of predicting none. Compounds and interface energies are unchecked. That comparison came before terminated faces were made to keep their order, and a rerun of most of those cases was no better. The calculated gap is 5.30 eV, against a measured 5.47 (as quoted by Baumann and Nemanich, Journal of Applied Physics 83, 2072, 1998). So these values are this method's, and aren't known to be a real contact's.", "properties": {}}, "notes": ["every interface is clean and at 0 K; the search lets the outer 3 to 4 Å of each crystal mix, which for a reactive metal can take up most or all of the contact, as that may be only 11 Å thick", "the search is short and can miss the lowest arrangement, and the barriers have no image lowering or band bending", "the k-mesh is shifted to leave out the zone's centre, so states at a band's very edge aren't sampled; a negative barrier means that the Fermi level lies in the band, and its size is rough", "VASP supplied the band edges' small steps from the k-mesh to the true extrema, and the spin–orbit shift", "each face has one terminating atom for each of its outer atoms, and the search favoured arrangements that keep that layer on it under the contact"], "electron_barrier_eV": 1.8, "hole_barrier_eV": 3.5, "hse06_band_gap_eV": 5.3, "interface_energy_J_per_m2": 6.32, "interface_energy_with_no_reservoir_J_per_m2": 6.5, "values_are": "means over the cells", "cells_without_a_result": 0, "barrier_standard_error_eV": 0.12, "barrier_standard_error_is": "from the 0.17 eV by which such a contact's cells usually scatter", "chemical_potentials_against_the_elements_eV": {"C": 0.0, "Pt": -0.43, "Sb": -0.43}, "cells": [{"contact_face": "(0001)", "contact_strains_percent": [5.5, -6.3], "area_angstrom2": 44.8, "formula": "C150N20Pt12Sb15", "electron_barrier_eV": 1.8, "hole_barrier_eV": 3.49, "interface_energy_J_per_m2": 6.26, "k_mesh": [6, 4, 1], "largest_force_eV_per_angstrom": 0.201, "relaxation_settled": true, "thickest_mixed_layer_angstrom": 0.0, "contact_atoms": 27, "contact_atoms_over_3.6_angstrom_from_the_semiconductors": 27, "structure_from_the_learned_potential": {"lattice_angstrom": [[2.518, 3.561, 0.0], [-7.553, 7.121, 0.0], [0.331, -3.441, 37.525]], "species": ["Sb", "Sb", "Sb", "Pt", "Pt", "Pt", "Sb", "Sb", "Sb", "N", "N", "N", "N", "N", "N", "N", "N", "N", "N", "C", "C", "C", "C", "C", "C", "C", "C", "C", "C", "C", "C", "C", "C", "C", "C", "C", "C", "C", "C", "C", "C", "C", "C", "C", "C", "C", "C", "C", "C", "C", "C", "C", "C", "C", "C", "C", "C", "C", "C", "C", "C", "C", "C", "C", "C", "C", "C", "C", "C", "C", "C", "C", "C", "C", "C", "C", "C", "C", "C", "C", "C", "C", "C", "C", "C", "C", "C", "C", "C", "C", "C", "C", "C", "C", "C", "C", "C", "C", "C", "C", "C", "C", "C", "C", "C", "C", "C", "C", "C", "C", "C", "C", "C", "C", "C", "C", "C", "C", "C", "C", "C", "C", "C", "C", "C", "C", "C", "C", "C", "C", "C", "C", "C", "C", "C", "C", "C", "C", "C", "C", "C", "C", "C", "C", "C", "C", "C", "C", "C", "C", "C", "C", "C", "C", "C", "C", "C", "C", "C", "C", "C", "C", "C", "C", "C", "C", "C", "C", "C", "N", "N", "N", "N", "N", "N", "N", "N", "N", "N", "Sb", "Sb", "Sb", "Pt", "Pt", "Pt", "Sb", "Sb", "Sb", "Pt", "Pt", "Pt", "Sb", "Sb", "Sb", "Pt", "Pt", "Pt"], "cartesian_positions_angstrom": [[-0.97, 4.494, -15.293], [0.717, 0.939, -15.292], [-2.646, 8.056, -15.285], [1.149, 3.332, -13.942], [-3.053, 3.318, -13.934], [-4.731, 6.885, -13.928], [-0.99, 2.149, -12.657], [-2.679, 5.697, -12.649], [-4.36, 9.268, -12.65], [1.257, 1.763, -9.404], [-5.038, 9.801, -9.401], [-2.521, 6.243, -9.398], [-1.262, 5.333, -9.391], [-2.519, 2.682, -9.405], [0.001, 2.682, -9.402], [-5.031, 6.244, -9.403], [-3.775, 8.898, -9.391], [-3.776, 5.327, -9.397], [-1.259, 1.774, -9.394], [-6.296, 8.012, -8.199], [1.26, 4.45, -8.2], [-7.553, 7.112, -8.199], [-1.264, 4.45, -8.195], [-2.515, 7.115, -8.195], [-0.001, 3.553, -8.197], [-2.523, 3.549, -8.197], [-3.778, 8.013, -8.198], [-3.776, 4.452, -8.198], [-5.036, 7.115, -8.199], [-1.259, 1.772, -6.927], [-6.297, 8.894, -6.928], [-2.517, 2.673, -6.923], [-2.52, 6.232, -6.924], [-5.038, 9.795, -6.928], [-0.002, 2.673, -6.925], [-5.036, 6.235, -6.928], [-1.26, 5.335, -6.926], [-3.78, 5.33, -6.926], [-3.777, 8.895, -6.925], [-6.294, 8.006, -5.665], [1.259, 4.447, -5.663], [-7.554, 7.117, -5.662], [-3.775, 8.009, -5.66], [-1.258, 4.448, -5.663], [-2.519, 7.118, -5.664], [-3.777, 4.448, -5.658], [-2.516, 3.558, -5.659], [-5.034, 7.119, -5.664], [0.0, 3.558, -5.663], [1.259, 1.777, -4.407], [-2.515, 6.228, -4.407], [-3.775, 8.904, -4.406], [-1.255, 5.343, -4.406], [0.002, 2.666, -4.406], [-5.036, 9.786, -4.404], [-1.257, 1.78, -4.408], [-5.033, 6.228, -4.406], [-3.774, 5.343, -4.401], [-2.514, 2.666, -4.403], [-5.036, 7.121, -3.147], [-3.777, 8.011, -3.147], [-2.518, 3.561, -3.147], [-1.259, 4.451, -3.147], [-2.518, 7.121, -3.147], [-3.777, 4.451, -3.147], [-5.036, 10.682, -3.147], [-6.294, 8.011, -3.147], [0.0, 3.561, -3.147], [1.259, 4.451, -3.147], [-3.777, 8.902, -1.888], [-5.036, 6.231, -1.888], [-1.259, 5.341, -1.888], [-2.518, 2.67, -1.888], [-3.777, 5.341, -1.888], [-2.518, 6.231, -1.888], [1.259, 1.78, -1.888], [-5.036, 9.792, -1.888], [-1.259, 1.78, -1.888], [0.0, 2.67, -1.888], [-5.036, 7.121, -0.629], [-3.777, 8.011, -0.629], [-2.518, 3.561, -0.629], [-1.259, 4.451, -0.629], [-2.518, 7.121, -0.629], [-3.777, 4.451, -0.629], [-7.553, 7.121, -0.629], [-6.294, 8.011, -0.629], [0.0, 3.561, -0.629], [1.259, 4.451, -0.629], [-3.777, 8.902, 0.629], [-5.036, 6.231, 0.629], [-1.259, 5.341, 0.629], [-2.518, 2.67, 0.629], [-3.777, 5.341, 0.629], [-2.518, 6.231, 0.629], [1.259, 1.78, 0.629], [-5.036, 9.792, 0.629], [-1.259, 1.78, 0.629], [0.0, 2.67, 0.629], [-5.036, 7.121, 1.888], [-3.777, 8.011, 1.888], [-2.518, 3.561, 1.888], [-1.259, 4.451, 1.888], [-2.518, 7.121, 1.888], [-3.777, 4.451, 1.888], [-5.036, 10.682, 1.888], [-6.294, 8.011, 1.888], [0.0, 3.561, 1.888], [1.259, 4.451, 1.888], [-3.777, 8.902, 3.147], [-5.036, 6.231, 3.147], [-1.259, 5.341, 3.147], [-2.518, 2.67, 3.147], [-3.777, 5.341, 3.147], [-2.518, 6.231, 3.147], [-6.294, 8.902, 3.147], [-5.036, 9.792, 3.147], [-1.259, 1.78, 3.147], [0.0, 2.67, 3.147], [-0.002, 3.561, 4.408], [-2.518, 3.563, 4.406], [-3.778, 4.45, 4.41], [-1.258, 4.45, 4.404], [-3.776, 8.011, 4.406], [-5.035, 7.124, 4.407], [-2.518, 7.123, 4.406], [1.258, 4.448, 4.407], [-0.0, 0.002, 4.403], [-6.295, 8.009, 4.405], [-1.258, 5.341, 5.663], [-2.518, 6.231, 5.664], [-2.516, 2.67, 5.663], [-3.775, 8.902, 5.666], [-5.036, 9.792, 5.663], [0.0, 2.67, 5.664], [-5.034, 6.23, 5.665], [-1.258, 1.781, 5.665], [-3.777, 5.342, 5.666], [1.257, 1.779, 5.664], [-2.517, 7.122, 6.921], [-1.258, 4.452, 6.924], [-5.036, 7.123, 6.92], [-2.519, 3.562, 6.918], [-3.778, 4.453, 6.922], [-0.002, 0.003, 6.921], [-3.776, 8.011, 6.922], [0.002, 3.562, 6.919], [1.259, 4.454, 6.923], [-6.294, 8.012, 6.923], [-3.778, 5.34, 8.184], [-5.037, 6.238, 8.182], [-2.518, 6.237, 8.184], [0.002, 2.677, 8.182], [-3.778, 8.898, 8.186], [-2.518, 2.678, 8.183], [-6.294, 8.899, 8.185], [-5.035, 9.798, 8.185], [-1.257, 1.778, 8.186], [-1.258, 5.338, 8.186], [-3.775, 8.019, 9.457], [-5.034, 7.121, 9.455], [-3.775, 4.453, 9.453], [-5.035, 10.683, 9.454], [-2.518, 7.119, 9.454], [-2.516, 3.558, 9.457], [-1.262, 4.456, 9.456], [1.258, 4.455, 9.453], [-6.295, 8.016, 9.455], [-0.003, 3.559, 9.455], [-3.775, 8.898, 10.658], [-5.038, 9.804, 10.65], [-2.519, 2.688, 10.663], [-2.52, 6.248, 10.658], [-5.034, 6.251, 10.659], [-1.261, 5.338, 10.653], [1.256, 1.774, 10.652], [-3.778, 5.339, 10.65], [-1.259, 1.78, 10.648], [0.001, 2.688, 10.663], [-2.359, 2.245, 13.92], [-4.035, 5.817, 13.923], [-5.708, 9.367, 13.924], [-0.214, 3.427, 15.203], [-1.888, 7.0, 15.208], [-6.085, 6.994, 15.216], [-0.648, 1.042, 16.562], [-2.32, 4.608, 16.558], [-4.001, 8.165, 16.566], [-6.199, 6.965, 18.02], [-2.002, 6.964, 18.019], [-0.322, 3.406, 18.016], [-5.826, 9.352, 19.399], [-4.146, 5.789, 19.401], [-2.467, 2.232, 19.398], [-6.185, 6.978, 20.782], [-1.986, 6.976, 20.786], [-0.309, 3.42, 20.783]]}, "structure_relaxed_in_r2scan": {"lattice_angstrom": [[2.518, 3.561, 0.0], [-7.553, 7.121, 0.0], [0.328, -3.453, 38.322]], "species": ["Sb", "Sb", "Sb", "Pt", "Pt", "Pt", "Sb", "Sb", "Sb", "N", "N", "N", "N", "N", "N", "N", "N", "N", "N", "C", "C", "C", "C", "C", "C", "C", "C", "C", "C", "C", "C", "C", "C", "C", "C", "C", "C", "C", "C", "C", "C", "C", "C", "C", "C", "C", "C", "C", "C", "C", "C", "C", "C", "C", "C", "C", "C", "C", "C", "C", "C", "C", "C", "C", "C", "C", "C", "C", "C", "C", "C", "C", "C", "C", "C", "C", "C", "C", "C", "C", "C", "C", "C", "C", "C", "C", "C", "C", "C", "C", "C", "C", "C", "C", "C", "C", "C", "C", "C", "C", "C", "C", "C", "C", "C", "C", "C", "C", "C", "C", "C", "C", "C", "C", "C", "C", "C", "C", "C", "C", "C", "C", "C", "C", "C", "C", "C", "C", "C", "C", "C", "C", "C", "C", "C", "C", "C", "C", "C", "C", "C", "C", "C", "C", "C", "C", "C", "C", "C", "C", "C", "C", "C", "C", "C", "C", "C", "C", "C", "C", "C", "C", "C", "C", "C", "C", "C", "C", "C", "N", "N", "N", "N", "N", "N", "N", "N", "N", "N", "Sb", "Sb", "Sb", "Pt", "Pt", "Pt", "Sb", "Sb", "Sb", "Pt", "Pt", "Pt", "Sb", "Sb", "Sb", "Pt", "Pt", "Pt"], "cartesian_positions_angstrom": [[-0.989, 4.466, -15.682], [0.692, 0.909, -15.685], [-2.666, 8.027, -15.683], [1.097, 3.277, -14.422], [-3.102, 3.271, -14.421], [-4.78, 6.834, -14.423], [-1.045, 2.108, -13.111], [-2.729, 5.664, -13.116], [-4.405, 9.227, -13.115], [1.256, 1.771, -9.412], [-5.037, 9.792, -9.411], [-2.513, 6.239, -9.412], [-1.254, 5.336, -9.411], [-2.513, 2.675, -9.414], [-0.002, 2.674, -9.411], [-5.03, 6.24, -9.416], [-3.772, 8.898, -9.409], [-3.772, 5.34, -9.413], [-1.259, 1.772, -9.408], [-6.295, 8.017, -8.209], [1.26, 4.46, -8.206], [-7.555, 7.108, -8.21], [-1.256, 4.458, -8.21], [-2.518, 7.114, -8.209], [0.002, 3.551, -8.21], [-2.516, 3.552, -8.212], [-3.775, 8.022, -8.209], [-3.776, 4.463, -8.211], [-5.033, 7.113, -8.211], [-1.258, 1.775, -6.925], [-6.296, 8.894, -6.926], [-2.517, 2.674, -6.929], [-2.517, 6.235, -6.928], [-5.036, 9.792, -6.926], [0.0, 2.675, -6.927], [-5.035, 6.236, -6.928], [-1.259, 5.335, -6.929], [-3.776, 5.337, -6.926], [-3.775, 8.898, -6.929], [-6.294, 8.008, -5.663], [1.26, 4.448, -5.665], [-7.553, 7.118, -5.662], [-3.774, 8.013, -5.666], [-1.259, 4.452, -5.665], [-2.515, 7.123, -5.664], [-3.776, 4.453, -5.663], [-2.518, 3.562, -5.667], [-5.032, 7.123, -5.665], [-0.001, 3.562, -5.663], [1.258, 1.779, -4.406], [-2.514, 6.23, -4.406], [-3.774, 8.902, -4.407], [-1.255, 5.34, -4.406], [-0.0, 2.668, -4.407], [-5.036, 9.787, -4.402], [-1.259, 1.778, -4.407], [-5.032, 6.231, -4.406], [-3.774, 5.342, -4.405], [-2.515, 2.671, -4.407], [-5.036, 7.121, -3.147], [-3.777, 8.011, -3.147], [-2.518, 3.561, -3.147], [-1.259, 4.451, -3.147], [-2.518, 7.121, -3.147], [-3.777, 4.451, -3.147], [-5.036, 10.682, -3.147], [-6.294, 8.011, -3.147], [0.0, 3.561, -3.147], [1.259, 4.451, -3.147], [-3.777, 8.902, -1.888], [-5.036, 6.231, -1.888], [-1.259, 5.341, -1.888], [-2.518, 2.67, -1.888], [-3.777, 5.341, -1.888], [-2.518, 6.231, -1.888], [1.259, 1.78, -1.888], [-5.036, 9.792, -1.888], [-1.259, 1.78, -1.888], [0.0, 2.67, -1.888], [-5.036, 7.121, -0.629], [-3.777, 8.011, -0.629], [-2.518, 3.561, -0.629], [-1.259, 4.451, -0.629], [-2.518, 7.121, -0.629], [-3.777, 4.451, -0.629], [-7.553, 7.121, -0.629], [-6.294, 8.011, -0.629], [0.0, 3.561, -0.629], [1.259, 4.451, -0.629], [-3.777, 8.902, 0.629], [-5.036, 6.231, 0.629], [-1.259, 5.341, 0.629], [-2.518, 2.67, 0.629], [-3.777, 5.341, 0.629], [-2.518, 6.231, 0.629], [1.259, 1.78, 0.629], [-5.036, 9.792, 0.629], [-1.259, 1.78, 0.629], [0.0, 2.67, 0.629], [-5.036, 7.121, 1.888], [-3.777, 8.011, 1.888], [-2.518, 3.561, 1.888], [-1.259, 4.451, 1.888], [-2.518, 7.121, 1.888], [-3.777, 4.451, 1.888], [-5.036, 10.682, 1.888], [-6.294, 8.011, 1.888], [0.0, 3.561, 1.888], [1.259, 4.451, 1.888], [-3.777, 8.902, 3.147], [-5.036, 6.231, 3.147], [-1.259, 5.341, 3.147], [-2.518, 2.67, 3.147], [-3.777, 5.341, 3.147], [-2.518, 6.231, 3.147], [-6.294, 8.902, 3.147], [-5.036, 9.792, 3.147], [-1.259, 1.78, 3.147], [0.0, 2.67, 3.147], [0.002, 3.561, 4.405], [-2.515, 3.562, 4.404], [-3.774, 4.452, 4.406], [-1.257, 4.452, 4.406], [-3.774, 8.013, 4.406], [-5.032, 7.122, 4.405], [-2.515, 7.122, 4.404], [1.261, 4.452, 4.406], [0.002, 0.001, 4.405], [-6.291, 8.012, 4.406], [-1.252, 5.342, 5.664], [-2.511, 6.232, 5.663], [-2.512, 2.672, 5.664], [-3.771, 8.903, 5.665], [-5.03, 9.793, 5.664], [0.007, 2.67, 5.664], [-5.03, 6.232, 5.663], [-1.253, 1.781, 5.665], [-3.771, 5.343, 5.664], [1.266, 1.78, 5.665], [-2.51, 7.122, 6.922], [-1.251, 4.452, 6.923], [-5.026, 7.121, 6.923], [-2.51, 3.561, 6.924], [-3.769, 4.452, 6.922], [0.009, 0.0, 6.924], [-3.768, 8.012, 6.922], [0.007, 3.562, 6.922], [1.267, 4.451, 6.923], [-6.285, 8.011, 6.924], [-3.769, 5.338, 8.184], [-5.029, 6.236, 8.186], [-2.511, 6.237, 8.185], [0.009, 2.677, 8.185], [-3.77, 8.898, 8.185], [-2.509, 2.674, 8.185], [-6.286, 8.898, 8.185], [-5.028, 9.797, 8.187], [-1.25, 1.777, 8.185], [-1.252, 5.339, 8.184], [-3.767, 8.023, 9.468], [-5.025, 7.114, 9.467], [-3.768, 4.461, 9.464], [-5.028, 10.675, 9.467], [-2.508, 7.113, 9.467], [-2.509, 3.552, 9.465], [-1.25, 4.463, 9.468], [1.266, 4.462, 9.467], [-6.285, 8.022, 9.468], [0.009, 3.553, 9.468], [-3.769, 8.901, 10.668], [-5.03, 9.8, 10.668], [-2.509, 2.679, 10.668], [-2.509, 6.238, 10.669], [-5.026, 6.239, 10.669], [-1.249, 5.339, 10.67], [1.265, 1.779, 10.667], [-3.768, 5.338, 10.663], [-1.252, 1.777, 10.668], [0.007, 2.679, 10.671], [-2.402, 2.222, 14.277], [-4.08, 5.786, 14.278], [-5.758, 9.346, 14.277], [-0.262, 3.389, 15.584], [-1.937, 6.953, 15.584], [-6.135, 6.953, 15.582], [-0.666, 1.019, 16.845], [-2.343, 4.583, 16.846], [-4.022, 8.143, 16.845], [-6.12, 6.991, 18.384], [-1.925, 6.99, 18.385], [-0.245, 3.432, 18.386], [-5.739, 9.352, 19.741], [-4.06, 5.792, 19.741], [-2.382, 2.232, 19.742], [-6.115, 6.995, 21.095], [-1.918, 6.997, 21.096], [-0.238, 3.436, 21.096]]}}, {"contact_face": "(10-11)", "contact_strains_percent": [4.4, -6.6], "area_angstrom2": 53.8, "formula": "C180N24Pt18Sb20", "electron_barrier_eV": 1.8, "hole_barrier_eV": 3.5, "interface_energy_J_per_m2": 6.39, "k_mesh": [6, 2, 1], "largest_force_eV_per_angstrom": 0.18, "relaxation_settled": true, "thickest_mixed_layer_angstrom": 0.0, "contact_atoms": 38, "contact_atoms_over_3.6_angstrom_from_the_semiconductors": 38, "structure_from_the_learned_potential": {"lattice_angstrom": [[2.518, 3.561, 0.0], [-10.071, 7.121, 0.0], [-2.804, -0.113, 38.847]], "species": ["Sb", "Sb", "Pt", "Pt", "Pt", "Pt", "Sb", "Sb", "Sb", "Sb", "N", "N", "N", "N", "N", "N", "N", "N", "N", "N", "N", "N", "C", "C", "C", "C", "C", "C", "C", "C", "C", "C", "C", "C", "C", "C", "C", "C", "C", "C", "C", "C", "C", "C", "C", "C", "C", "C", "C", "C", "C", "C", "C", "C", "C", "C", "C", "C", "C", "C", "C", "C", "C", "C", "C", "C", "C", "C", "C", "C", "C", "C", "C", "C", "C", "C", "C", "C", "C", "C", "C", "C", "C", "C", "C", "C", "C", "C", "C", "C", "C", "C", "C", "C", "C", "C", "C", "C", "C", "C", "C", "C", "C", "C", "C", "C", "C", "C", "C", "C", "C", "C", "C", "C", "C", "C", "C", "C", "C", "C", "C", "C", "C", "C", "C", "C", "C", "C", "C", "C", "C", "C", "C", "C", "C", "C", "C", "C", "C", "C", "C", "C", "C", "C", "C", "C", "C", "C", "C", "C", "C", "C", "C", "C", "C", "C", "C", "C", "C", "C", "C", "C", "C", "C", "C", "C", "C", "C", "C", "C", "C", "C", "C", "C", "C", "C", "C", "C", "C", "C", "C", "C", "C", "C", "C", "C", "C", "C", "C", "C", "C", "C", "C", "C", "C", "C", "C", "C", "C", "C", "C", "C", "N", "N", "N", "N", "N", "N", "N", "N", "N", "N", "N", "N", "Sb", "Sb", "Sb", "Sb", "Pt", "Pt", "Pt", "Pt", "Pt", "Pt", "Sb", "Sb", "Sb", "Sb", "Pt", "Pt", "Sb", "Sb", "Pt", "Pt", "Sb", "Sb", "Pt", "Pt", "Sb", "Sb", "Pt", "Pt"], "cartesian_positions_angstrom": [[-0.88, 1.215, -15.473], [-4.633, 6.541, -15.446], [-9.065, 7.002, -14.09], [-2.76, 5.212, -14.014], [-0.944, 1.256, -12.78], [-4.712, 6.603, -12.745], [-7.174, 5.676, -12.746], [-0.881, 3.883, -12.693], [-8.339, 9.156, -12.438], [-4.58, 3.835, -12.337], [-1.258, 1.774, -9.404], [-1.26, 5.339, -9.403], [1.255, 1.781, -9.391], [-0.006, 2.688, -9.404], [-7.551, 9.806, -9.394], [-2.514, 2.687, -9.406], [-7.552, 6.246, -9.407], [-6.296, 8.89, -9.403], [-5.04, 6.245, -9.405], [-3.784, 5.337, -9.39], [-6.289, 5.325, -9.405], [-2.523, 6.242, -9.386], [-0.002, 3.565, -8.204], [-8.809, 8.018, -8.197], [-1.259, 0.894, -8.206], [0.004, 0.002, -8.195], [-5.037, 7.122, -8.201], [-7.556, 7.118, -8.2], [-6.3, 8.014, -8.202], [-1.261, 4.457, -8.203], [-3.777, 4.457, -8.192], [-2.518, 3.563, -8.203], [-6.297, 4.458, -8.197], [-5.037, 3.566, -8.19], [0.001, 2.68, -6.933], [-7.551, 9.796, -6.926], [-7.553, 6.234, -6.93], [-5.036, 6.24, -6.926], [-6.293, 8.895, -6.928], [-2.519, 6.237, -6.923], [-3.778, 5.338, -6.92], [1.26, 1.781, -6.929], [-2.517, 2.678, -6.93], [-1.257, 5.341, -6.934], [-1.258, 1.777, -6.934], [-6.293, 5.338, -6.925], [-8.807, 8.012, -5.666], [-6.295, 8.013, -5.661], [-7.55, 7.119, -5.662], [-1.259, 4.456, -5.665], [-3.778, 8.012, -5.659], [-3.78, 4.451, -5.658], [-2.518, 3.565, -5.663], [-2.52, 7.121, -5.657], [0.0, 3.563, -5.666], [-5.038, 7.124, -5.661], [1.262, 4.452, -5.664], [-7.549, 10.682, -5.661], [-3.78, 5.339, -4.398], [-8.811, 8.899, -4.404], [-1.258, 5.342, -4.401], [-6.296, 5.34, -4.4], [-6.292, 8.898, -4.4], [-1.261, 1.78, -4.402], [-7.553, 6.232, -4.403], [-2.518, 2.676, -4.405], [-5.038, 6.233, -4.405], [-7.551, 9.791, -4.402], [0.001, 2.674, -4.404], [-2.52, 6.23, -4.402], [-7.553, 7.121, -3.147], [-6.294, 8.011, -3.147], [-2.518, 7.121, -3.147], [-3.777, 4.451, -3.147], [-5.036, 7.121, -3.147], [-3.777, 8.011, -3.147], [-2.518, 3.561, -3.147], [-1.259, 4.451, -3.147], [-7.553, 10.682, -3.147], [-8.812, 8.011, -3.147], [0.0, 3.561, -3.147], [-1.259, 0.89, -3.147], [-6.294, 8.902, -1.888], [-7.553, 6.231, -1.888], [-3.777, 5.341, -1.888], [-2.518, 6.231, -1.888], [-6.294, 5.341, -1.888], [-5.036, 6.231, -1.888], [-1.259, 5.341, -1.888], [-2.518, 2.67, -1.888], [-8.812, 8.902, -1.888], [-7.553, 9.792, -1.888], [-1.259, 1.78, -1.888], [0.0, 2.67, -1.888], [-7.553, 7.121, -0.629], [-6.294, 8.011, -0.629], [-2.518, 7.121, -0.629], [-3.777, 4.451, -0.629], [-5.036, 7.121, -0.629], [-3.777, 8.011, -0.629], [-2.518, 3.561, -0.629], [-1.259, 4.451, -0.629], [-7.553, 10.682, -0.629], [-8.812, 8.011, -0.629], [0.0, 3.561, -0.629], [1.259, 4.451, -0.629], [-6.294, 8.902, 0.629], [-7.553, 6.231, 0.629], [-3.777, 5.341, 0.629], [-2.518, 6.231, 0.629], [-6.294, 5.341, 0.629], [-5.036, 6.231, 0.629], [-1.259, 5.341, 0.629], [-2.518, 2.67, 0.629], [-8.812, 8.902, 0.629], [-7.553, 9.792, 0.629], [-1.259, 1.78, 0.629], [0.0, 2.67, 0.629], [-7.553, 7.121, 1.888], [-6.294, 8.011, 1.888], [-2.518, 7.121, 1.888], [-3.777, 4.451, 1.888], [-5.036, 7.121, 1.888], [-3.777, 8.011, 1.888], [-2.518, 3.561, 1.888], [-1.259, 4.451, 1.888], [-7.553, 10.682, 1.888], [-8.812, 8.011, 1.888], [0.0, 3.561, 1.888], [1.259, 4.451, 1.888], [-6.294, 8.902, 3.147], [-7.553, 6.231, 3.147], [-3.777, 5.341, 3.147], [-2.518, 6.231, 3.147], [-6.294, 5.341, 3.147], [-5.036, 6.231, 3.147], [-1.259, 5.341, 3.147], [-2.518, 2.67, 3.147], [-8.812, 8.902, 3.147], [-7.553, 9.792, 3.147], [-1.259, 1.78, 3.147], [0.0, 2.67, 3.147], [-1.256, 4.451, 4.401], [-7.555, 7.124, 4.394], [1.258, 4.45, 4.401], [-6.296, 8.016, 4.399], [-3.774, 8.012, 4.398], [-2.516, 3.566, 4.402], [-8.815, 8.014, 4.397], [-0.001, 0.0, 4.395], [-3.777, 4.454, 4.399], [0.001, 3.56, 4.395], [-5.034, 7.125, 4.402], [-5.033, 3.561, 4.397], [-6.296, 8.904, 5.657], [0.001, 2.67, 5.654], [-3.776, 5.342, 5.657], [1.258, 1.782, 5.651], [-1.255, 5.345, 5.656], [-7.557, 9.79, 5.653], [-7.556, 6.231, 5.652], [-1.259, 1.784, 5.65], [-6.292, 5.346, 5.654], [-2.519, 6.231, 5.656], [-2.514, 2.674, 5.657], [-5.031, 6.232, 5.657], [1.26, 4.454, 6.912], [-6.292, 8.015, 6.912], [-5.033, 7.129, 6.912], [-6.291, 4.455, 6.915], [-2.517, 7.125, 6.913], [-3.777, 4.453, 6.914], [2.521, 3.562, 6.911], [-2.518, 3.564, 6.914], [-0.001, 3.562, 6.911], [-1.26, 4.452, 6.915], [-7.552, 7.128, 6.911], [-8.814, 8.016, 6.909], [-2.514, 2.68, 8.176], [-7.552, 9.797, 8.174], [-6.293, 5.344, 8.181], [-6.294, 8.897, 8.178], [-2.517, 6.243, 8.174], [-1.26, 5.343, 8.177], [0.001, 2.678, 8.179], [-5.033, 6.244, 8.175], [-7.554, 6.24, 8.178], [-1.258, 1.782, 8.179], [-3.776, 5.344, 8.179], [-8.81, 8.902, 8.174], [-8.812, 8.018, 9.445], [-1.253, 4.456, 9.45], [-5.034, 7.124, 9.45], [-5.036, 3.564, 9.444], [-2.517, 3.56, 9.449], [0.002, 3.563, 9.447], [1.261, 4.458, 9.45], [-7.553, 10.683, 9.442], [-6.291, 4.46, 9.455], [-3.777, 4.458, 9.448], [-7.552, 7.123, 9.452], [-6.294, 8.02, 9.453], [-3.779, 5.341, 10.642], [-1.252, 1.774, 10.656], [-8.806, 8.9, 10.642], [0.008, 2.688, 10.65], [-2.517, 6.247, 10.638], [-2.515, 2.678, 10.648], [-5.035, 6.25, 10.652], [-1.259, 5.336, 10.653], [-7.551, 9.81, 10.645], [-6.296, 5.34, 10.655], [-7.564, 6.253, 10.659], [-6.3, 8.901, 10.651], [0.791, 0.62, 13.656], [-2.995, 5.978, 13.75], [-0.386, 4.133, 14.014], [-6.685, 5.903, 14.066], [-6.632, 8.534, 14.064], [-2.844, 3.197, 14.094], [1.494, 2.802, 15.34], [-4.791, 4.573, 15.401], [-0.308, 4.075, 16.928], [-6.622, 5.866, 16.927], [-0.187, 1.318, 17.072], [-3.976, 6.664, 17.114], [-6.704, 8.596, 16.767], [-2.908, 3.243, 16.792], [-8.42, 7.141, 18.522], [-2.115, 5.352, 18.527], [-0.236, 4.014, 19.853], [-6.541, 5.801, 19.858], [-0.147, 1.279, 20.088], [-3.931, 6.624, 20.065], [-7.603, 9.224, 20.31], [-3.839, 3.891, 20.313], [-5.715, 7.888, 21.642], [-1.953, 2.557, 21.635], [-0.096, 1.239, 23.046], [-3.886, 6.586, 23.094], [-7.52, 9.157, 23.232], [-3.769, 3.829, 23.229]]}, "structure_relaxed_in_r2scan": {"lattice_angstrom": [[2.518, 3.561, 0.0], [-10.071, 7.121, 0.0], [-2.847, -0.148, 39.748]], "species": ["Sb", "Sb", "Pt", "Pt", "Pt", "Pt", "Sb", "Sb", "Sb", "Sb", "N", "N", "N", "N", "N", "N", "N", "N", "N", "N", "N", "N", "C", "C", "C", "C", "C", "C", "C", "C", "C", "C", "C", "C", "C", "C", "C", "C", "C", "C", "C", "C", "C", "C", "C", "C", "C", "C", "C", "C", "C", "C", "C", "C", "C", "C", "C", "C", "C", "C", "C", "C", "C", "C", "C", "C", "C", "C", "C", "C", "C", "C", "C", "C", "C", "C", "C", "C", "C", "C", "C", "C", "C", "C", "C", "C", "C", "C", "C", "C", "C", "C", "C", "C", "C", "C", "C", "C", "C", "C", "C", "C", "C", "C", "C", "C", "C", "C", "C", "C", "C", "C", "C", "C", "C", "C", "C", "C", "C", "C", "C", "C", "C", "C", "C", "C", "C", "C", "C", "C", "C", "C", "C", "C", "C", "C", "C", "C", "C", "C", "C", "C", "C", "C", "C", "C", "C", "C", "C", "C", "C", "C", "C", "C", "C", "C", "C", "C", "C", "C", "C", "C", "C", "C", "C", "C", "C", "C", "C", "C", "C", "C", "C", "C", "C", "C", "C", "C", "C", "C", "C", "C", "C", "C", "C", "C", "C", "C", "C", "C", "C", "C", "C", "C", "C", "C", "C", "C", "C", "C", "C", "C", "N", "N", "N", "N", "N", "N", "N", "N", "N", "N", "N", "N", "Sb", "Sb", "Sb", "Sb", "Pt", "Pt", "Pt", "Pt", "Pt", "Pt", "Sb", "Sb", "Sb", "Sb", "Pt", "Pt", "Sb", "Sb", "Pt", "Pt", "Sb", "Sb", "Pt", "Pt", "Sb", "Sb", "Pt", "Pt"], "cartesian_positions_angstrom": [[-0.795, 1.236, -16.065], [-4.549, 6.562, -16.027], [-9.015, 7.053, -14.629], [-2.72, 5.267, -14.544], [-0.902, 1.309, -13.372], [-4.69, 6.665, -13.333], [-7.148, 5.732, -13.266], [-0.837, 3.934, -13.246], [-8.363, 9.257, -12.922], [-4.602, 3.932, -12.848], [-1.255, 1.773, -9.414], [-1.258, 5.339, -9.411], [1.26, 1.779, -9.41], [0.0, 2.676, -9.413], [-7.554, 9.8, -9.41], [-2.512, 2.674, -9.41], [-7.554, 6.24, -9.418], [-6.296, 8.902, -9.418], [-5.038, 6.236, -9.415], [-3.779, 5.341, -9.41], [-6.296, 5.338, -9.414], [-2.519, 6.235, -9.408], [0.003, 3.549, -8.208], [-8.813, 8.028, -8.207], [-1.259, 0.901, -8.209], [0.002, -0.007, -8.208], [-5.036, 7.112, -8.214], [-7.554, 7.118, -8.218], [-6.292, 8.023, -8.219], [-1.256, 4.458, -8.212], [-3.776, 4.463, -8.21], [-2.518, 3.552, -8.21], [-6.293, 4.459, -8.214], [-5.034, 3.551, -8.208], [0.001, 2.675, -6.923], [-7.551, 9.799, -6.925], [-7.554, 6.24, -6.936], [-5.037, 6.236, -6.93], [-6.293, 8.899, -6.935], [-2.514, 6.233, -6.926], [-3.777, 5.339, -6.927], [1.262, 1.779, -6.921], [-2.516, 2.674, -6.929], [-1.255, 5.336, -6.929], [-1.257, 1.777, -6.926], [-6.298, 5.339, -6.933], [-8.811, 8.01, -5.662], [-6.296, 8.014, -5.671], [-7.552, 7.12, -5.668], [-1.26, 4.451, -5.665], [-3.776, 8.012, -5.67], [-3.774, 4.448, -5.668], [-2.516, 3.558, -5.665], [-2.518, 7.121, -5.664], [-0.002, 3.562, -5.662], [-5.037, 7.122, -5.668], [1.256, 4.452, -5.664], [-7.556, 10.685, -5.664], [-3.777, 5.34, -4.408], [-8.813, 8.903, -4.405], [-1.256, 5.341, -4.406], [-6.297, 5.34, -4.408], [-6.296, 8.899, -4.408], [-1.258, 1.779, -4.405], [-7.556, 6.232, -4.407], [-2.516, 2.67, -4.405], [-5.036, 6.231, -4.408], [-7.553, 9.792, -4.407], [-0.001, 2.67, -4.405], [-2.516, 6.23, -4.406], [-7.553, 7.121, -3.147], [-6.294, 8.011, -3.147], [-2.518, 7.121, -3.147], [-3.777, 4.451, -3.147], [-5.036, 7.121, -3.147], [-3.777, 8.011, -3.147], [-2.518, 3.561, -3.147], [-1.259, 4.451, -3.147], [-7.553, 10.682, -3.147], [-8.812, 8.011, -3.147], [0.0, 3.561, -3.147], [-1.259, 0.89, -3.147], [-6.294, 8.902, -1.888], [-7.553, 6.231, -1.888], [-3.777, 5.341, -1.888], [-2.518, 6.231, -1.888], [-6.294, 5.341, -1.888], [-5.036, 6.231, -1.888], [-1.259, 5.341, -1.888], [-2.518, 2.67, -1.888], [-8.812, 8.902, -1.888], [-7.553, 9.792, -1.888], [-1.259, 1.78, -1.888], [0.0, 2.67, -1.888], [-7.553, 7.121, -0.629], [-6.294, 8.011, -0.629], [-2.518, 7.121, -0.629], [-3.777, 4.451, -0.629], [-5.036, 7.121, -0.629], [-3.777, 8.011, -0.629], [-2.518, 3.561, -0.629], [-1.259, 4.451, -0.629], [-7.553, 10.682, -0.629], [-8.812, 8.011, -0.629], [0.0, 3.561, -0.629], [1.259, 4.451, -0.629], [-6.294, 8.902, 0.629], [-7.553, 6.231, 0.629], [-3.777, 5.341, 0.629], [-2.518, 6.231, 0.629], [-6.294, 5.341, 0.629], [-5.036, 6.231, 0.629], [-1.259, 5.341, 0.629], [-2.518, 2.67, 0.629], [-8.812, 8.902, 0.629], [-7.553, 9.792, 0.629], [-1.259, 1.78, 0.629], [0.0, 2.67, 0.629], [-7.553, 7.121, 1.888], [-6.294, 8.011, 1.888], [-2.518, 7.121, 1.888], [-3.777, 4.451, 1.888], [-5.036, 7.121, 1.888], [-3.777, 8.011, 1.888], [-2.518, 3.561, 1.888], [-1.259, 4.451, 1.888], [-7.553, 10.682, 1.888], [-8.812, 8.011, 1.888], [0.0, 3.561, 1.888], [1.259, 4.451, 1.888], [-6.294, 8.902, 3.147], [-7.553, 6.231, 3.147], [-3.777, 5.341, 3.147], [-2.518, 6.231, 3.147], [-6.294, 5.341, 3.147], [-5.036, 6.231, 3.147], [-1.259, 5.341, 3.147], [-2.518, 2.67, 3.147], [-8.812, 8.902, 3.147], [-7.553, 9.792, 3.147], [-1.259, 1.78, 3.147], [0.0, 2.67, 3.147], [-1.26, 4.451, 4.406], [-7.552, 7.12, 4.407], [1.258, 4.452, 4.407], [-6.294, 8.012, 4.406], [-3.779, 8.013, 4.406], [-2.519, 3.561, 4.406], [-8.811, 8.012, 4.406], [-0.0, 0.001, 4.406], [-3.778, 4.45, 4.405], [-0.001, 3.561, 4.406], [-5.036, 7.122, 4.405], [-5.038, 3.562, 4.405], [-6.292, 8.9, 5.666], [0.0, 2.672, 5.668], [-3.78, 5.343, 5.662], [1.26, 1.781, 5.665], [-1.262, 5.343, 5.664], [-7.55, 9.791, 5.666], [-7.552, 6.23, 5.666], [-1.259, 1.782, 5.666], [-6.293, 5.342, 5.666], [-2.521, 6.232, 5.663], [-2.519, 2.671, 5.666], [-5.037, 6.235, 5.665], [1.257, 4.455, 6.927], [-6.294, 8.013, 6.926], [-5.035, 7.122, 6.926], [-6.295, 4.453, 6.925], [-2.518, 7.124, 6.919], [-3.778, 4.454, 6.921], [2.515, 3.563, 6.924], [-2.519, 3.564, 6.922], [-0.001, 3.565, 6.925], [-1.26, 4.454, 6.924], [-7.553, 7.124, 6.923], [-8.814, 8.012, 6.924], [-2.518, 2.678, 8.184], [-7.556, 9.798, 8.186], [-6.296, 5.339, 8.188], [-6.296, 8.901, 8.188], [-2.519, 6.238, 8.18], [-1.259, 5.341, 8.186], [-0.001, 2.678, 8.187], [-5.036, 6.235, 8.186], [-7.554, 6.236, 8.184], [-1.26, 1.78, 8.189], [-3.776, 5.339, 8.184], [-8.814, 8.899, 8.186], [-8.813, 8.022, 9.468], [-1.26, 4.463, 9.468], [-5.038, 7.11, 9.47], [-5.038, 3.551, 9.465], [-2.519, 3.554, 9.468], [-0.002, 3.553, 9.471], [1.257, 4.463, 9.471], [-7.555, 10.674, 9.47], [-6.298, 4.46, 9.469], [-3.779, 4.461, 9.466], [-7.558, 7.107, 9.47], [-6.299, 8.017, 9.466], [-3.777, 5.336, 10.668], [-1.262, 1.778, 10.674], [-8.817, 8.897, 10.669], [-0.002, 2.677, 10.673], [-2.521, 6.236, 10.666], [-2.519, 2.678, 10.669], [-5.038, 6.229, 10.668], [-1.261, 5.342, 10.668], [-7.56, 9.793, 10.668], [-6.298, 5.334, 10.674], [-7.562, 6.227, 10.67], [-6.304, 8.894, 10.666], [0.858, 0.566, 14.07], [-2.933, 5.924, 14.149], [-0.383, 4.122, 14.455], [-6.664, 5.886, 14.486], [-6.602, 8.512, 14.55], [-2.836, 3.186, 14.592], [1.499, 2.79, 15.762], [-4.793, 4.565, 15.848], [-0.332, 4.086, 17.331], [-6.661, 5.888, 17.32], [-0.186, 1.31, 17.414], [-3.983, 6.664, 17.502], [-6.744, 8.618, 17.245], [-2.943, 3.262, 17.284], [-8.446, 7.153, 18.947], [-2.105, 5.342, 18.992], [-0.198, 3.993, 20.248], [-6.549, 5.812, 20.247], [-0.11, 1.259, 20.562], [-3.961, 6.652, 20.391], [-7.59, 9.219, 20.721], [-3.869, 3.917, 20.719], [-5.69, 7.876, 22.018], [-1.958, 2.568, 21.974], [-0.085, 1.246, 23.467], [-3.882, 6.599, 23.555], [-7.479, 9.144, 23.64], [-3.737, 3.825, 23.629]]}}], "notes_on_the_results": {"notes": ["the search could add or remove atoms at the chemical potentials given, as if from a reservoir, and the interface energy includes what that gained; had the two crystals been their only source, with pure elements left over, the same cells would give 6.50 J/m², or less if those elements reacted in turn"]}, "run_times": ["structure search with the learned potential PET-MAD, 2 runs (197 to 242 atoms): 1,374 to 2,235 s each on 16 vCPUs (AMD EPYC).", "r²SCAN relaxation in our DFT code, 2 runs (197 to 242 atoms): 472 to 1,131 s each on 16 vCPUs (AMD EPYC, Intel Xeon).", "r²SCAN single point in our DFT code, 2 runs (197 to 242 atoms): 541 to 662 s each on 16 vCPUs (AMD EPYC)."]}